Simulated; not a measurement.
{"formula": "CdF2", "space_group": "Fm-3m", "property": "sound speeds, the Debye temperature, and rough estimates of the thermal conductivity", "method": {"name": "Christoffel's equation for sound, starting from the crystal as relaxed in PBE", "program": "dft", "run_in": "PBE", "by_quantity": ["Debye temperature, longitudinal speed of sound, transverse speed of sound: PBE, from the elastic constants"], "in_general": "The elastic constants, from strained cells in the ground state's own method, give the speeds and the Debye temperature. Cahill's model gives the conductivity of a glass, and Slack's formula a rough one for the crystal, with no scattering calculated and the anharmonicity guessed from Poisson's ratio. In our test on 51 measured crystals, with r²SCAN's elastic constants, Slack's was typically off by a factor of 2.6, either way. The ground state's own program gives the stresses. Our own scripts fit the elastic constants to them, and apply the published formulas."}, "structure": {"cell": {"a": 5.481}, "sites": [["Cd", "4a", 0, 0, 0], ["F", "8c", 0.25, 0.25, 0.25]], "relaxed_in": "PBE", "starting_structure": "a measured one from the Crystallography Open Database"}, "values": {"longitudinal_sound_speed_of_a_polycrystal_in_km/s": 4.61, "shear_sound_speed_of_a_polycrystal_in_km/s": 2.09, "Debye_mean_of_the_sound_speeds_in_km/s": 2.28, "highest_sound_speed_in_any_direction_in_km/s": 5.2, "lowest_sound_speed_in_any_direction_in_km/s": 1.63, "acoustic_impedance_of_a_polycrystal_in_MRayl": 28.0, "Debye_temperature_from_the_elastic_constants_in_K": 284, "least_lattice_thermal_conductivity_at_300_K_by_Cahill's_model_in_W/(m_K)": 0.78, "lattice_thermal_conductivity_at_300_K_by_Slack's_formula_in_W/(m_K)": 2.4}, "notes_on_the_results": {"notes": ["Sound, from the elastic constants by the DFT code's PBE: in a polycrystal 4.61 km/s lengthwise and 2.09 in shear, from a bulk modulus of 93.5 GPa, a shear modulus of 26.5 GPa and a density of 6.07 g/cm³. Its acoustic impedance is 28.0 MRayl.", "The three waves' speeds in km/s are 5.20, 1.63 and 1.63 along a. Over all directions they range from 1.63 to 5.20.", "Debye temperature: 284 K, from a mean speed of 2.28 km/s, which is over the single crystal's directions and weights the slowest waves most.", "Cahill's model gives 0.78 W/(m K) at 300 K for the conductivity that its lattice would have as a glass, which is roughly the least that it could have.", "Slack's formula gives 2.4 W/(m K) at 300 K, for 3 atoms in the primitive cell and a Grüneisen parameter of 2.32, which is only guessed from Poisson's ratio, 0.37. No scattering of phonons was calculated."]}, "run_times": {"this_calculation": ["PBE relaxation in a fixed cell for the elastic constants, 2 runs (3 atoms, 432 k-points, 3 steps): 4 s each on 4 vCPUs (Intel Xeon)."]}}